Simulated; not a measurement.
{"material": "amorphous Sn₇₁Si₂₉ oxide", "nominal_atomic_percent": {"O": 66.67, "Si": 9.67, "Sn": 23.67}, "how_its_cells_were_made": "The learned potential PET-MAD-S 1.6 cooled 6 melts of about 102 atoms (starting temperature 3600 to 3800 K) at 80 to 84 K/ps, with its pressure corrected to DFT's, to 45% of their starting temperature, and then to 300 K in a few ps. VASP, in r²SCAN+rVV10 without spin, then relaxed each glass's atoms and volume at 0 K. Springs kept the hot anions from pairing. So fast a quench leaves more disorder than a real glass has, and the composition may really crystallise or unmix.", "cell": "Number 5 of 6. One cell's values scatter about the glass's.", "atoms_in_the_cell": {"O": 68, "Si": 10, "Sn": 24}, "structure": {"method": "A learned potential's quench, last relaxed in r²SCAN+rVV10 by our DFT code.", "cubic_cell_side_angstrom": 11.013, "positions_angstrom": {"O": [[9.85, 9.51, 10.52], [6.57, 4.55, 1.66], [9.92, 7.55, 7.94], [10.43, 4.8, 9.82], [3.07, 10.95, 2.24], [0.2, 7.4, 5.41], [8.6, 2.9, 9.25], [4.92, 8.82, 6.3], [10.7, 1.46, 5.68], [2.56, 8.11, 7.54], [6.12, 2.64, 10.28], [9.21, 5.95, 1.54], [1.09, 8.83, 9.62], [6.52, 3.33, 7.83], [7.47, 8.91, 7.43], [1.35, 7.61, 2.78], [7.18, 5.03, 9.73], [6.54, 6.37, 3.81], [6.6, 4.86, 5.8], [3.77, 10.23, 8.27], [9.37, 10.7, 7.94], [3.79, 0.66, 5.93], [7.91, 7.67, 10.43], [2.18, 2.6, 6.66], [10.17, 1.14, 10.4], [7.78, 9.73, 1.69], [3.23, 9.48, 0.2], [1.17, 5.6, 7.99], [4.73, 5.25, 7.65], [0.08, 7.36, 0.5], [7.95, 0.73, 4.52], [9.81, 3.19, 0.98], [4.32, 7.55, 3.14], [0.78, 9.85, 1.15], [1.32, 2.13, 0.78], [9.45, 4.53, 7.35], [9.83, 8.22, 2.74], [0.04, 2.67, 8.31], [10.01, 0.72, 1.8], [1.3, 5.02, 1.05], [4.14, 3.88, 1.43], [10.9, 5.81, 3.17], [3.13, 6.48, 5.57], [7.41, 10.23, 9.97], [5.42, 10.34, 1.16], [7.54, 8.91, 4.74], [8.31, 4.21, 3.88], [4.68, 3.11, 6.01], [5.46, 10.27, 3.9], [8.75, 6.36, 5.34], [2.63, 2.26, 3.78], [1.65, 0.46, 9.33], [6.44, 0.36, 7.11], [2.94, 6.6, 9.67], [5.96, 7.0, 1.02], [2.99, 5.11, 3.24], [0.38, 3.19, 3.21], [2.97, 9.67, 4.45], [0.7, 4.79, 5.46], [2.64, 3.9, 9.74], [0.65, 10.81, 3.92], [1.1, 10.55, 6.64], [4.07, 1.9, 8.32], [3.98, 1.24, 0.18], [5.24, 8.56, 9.58], [7.4, 1.4, 1.34], [9.81, 9.9, 5.49], [5.4, 1.66, 2.92]], "Si": [[0.1, 10.93, 5.39], [3.91, 10.76, 0.83], [7.58, 5.4, 4.69], [10.65, 7.0, 2.04], [5.6, 4.17, 6.84], [0.3, 8.91, 10.98], [10.7, 1.83, 0.84], [7.09, 3.47, 9.31], [9.89, 3.74, 8.71], [3.7, 2.09, 6.79]], "Sn": [[2.98, 9.72, 6.45], [4.92, 5.75, 2.42], [8.82, 8.8, 8.91], [1.04, 2.84, 5.1], [3.93, 0.67, 3.92], [5.75, 9.79, 8.05], [1.32, 5.32, 10.11], [3.02, 6.15, 7.51], [7.57, 5.91, 0.38], [10.94, 0.73, 8.5], [6.96, 0.18, 2.92], [5.58, 8.3, 4.47], [10.56, 6.04, 6.84], [1.65, 6.25, 4.3], [9.77, 4.23, 2.6], [3.06, 8.64, 9.46], [1.69, 9.55, 2.85], [2.74, 2.0, 9.78], [7.96, 10.61, 6.14], [8.7, 0.04, 0.39], [2.2, 3.56, 2.08], [9.41, 8.11, 4.64], [6.43, 8.86, 0.24], [5.77, 2.68, 1.17]]}}, "density": {"method": "The volume that VASP's r²SCAN+rVV10 gave after the learned potential's quench.", "known_error": "It was 4% from the measured density (root mean square) in 45 oxide glasses and dense films.", "g_per_cm3": 5.24}, "thermal_conductivity": {"method": "Calculated by the harmonic theory of Allen and Feldman, in r²SCAN+rVV10 without spin, by our plane-wave PAW DFT code. That relaxed the cell's atoms again at its volume, to 0.003 eV/Å, and found its force constants by perturbation theory, at 500 eV and Γ. They were interpolated to 4×4×4 wavevectors, with the long-ranged forces of the Born charges. A mode's diffusivity sums its couplings to the others by the heat flux, and we gave that sum's delta function a Gaussian's standard deviation of 1.2 meV, which is four spacings of the lower half of the modes. The modes have Bose–Einstein statistics, and the structure is frozen at every temperature. Anharmonicity, the long free paths of sound waves, any electrons' heat and a film's interfaces are left out.", "known_error": "It usually reads low, and it failed its check on films. For about 55 bulk oxide glasses at room temperature, it gave a median 0.8 of the measured value, and 0.65 to 1.1 for eight in ten. About a quarter of those were measured as diffusivities, which we multiplied by our own heat capacities. For 19 oxide and nitride films the median was 0.8 too, but that range was 0.5 to 1.6, and it predicted the changes between one laboratory's films no better than assuming none. In–Zn and In–Ga–Zn oxides read 0.45 to 0.75, and no oxide of Hf or Zr could be checked. Other temperatures are nearly unchecked, and the cold values can be much lower still, as Si₃N₄'s was at 100 K.", "at_300_k_w_per_m_k": 0.634, "along_x_y_and_z_at_300_k_w_per_m_k": [0.666, 0.605, 0.631], "by_temperature_w_per_m_k": {"100 K": 0.361, "150 K": 0.471, "200 K": 0.546, "250 K": 0.597, "300 K": 0.634, "400 K": 0.681, "500 K": 0.707, "600 K": 0.723}}, "dielectric_response": {"method": "Perturbation theory in r²SCAN+rVV10 by our DFT code, on a shifted 2×2×2 mesh, with the ions' part from the harmonic modes at Γ. One soft mode can dominate that part in a cell.", "known_error": "These weren't themselves checked against measurements. In 356 oxide cells both constants were a median 2% above those of a method in VASP, whose static constant erred by about 25% against measured oxides. That one was 1.6 to 1.8 times too high for five of nine films with much La or Zr, and only 0.4 to 0.6 of the four highest measured constants, those of Nb₂O₅, SrTa₂O₆, LaLuO₃ and a bismuth borate.", "electronic_dielectric_constant": 3.6, "static_dielectric_constant": 11.0, "mean_born_charges_e": {"O": -1.9, "Si": 3.42, "Sn": 3.96}}, "run_times": ["r²SCAN+rVV10 relaxation, perturbation theory with a field and Allen–Feldman sums in our DFT code (102 atoms): 533 s on 16 vCPUs (AMD EPYC)."]}